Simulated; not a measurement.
{"formula": "YSc2P3", "space_group": "Immm", "property": "relaxed structure and formation energy", "method": {"name": "r²SCAN", "program": "dft", "known_error": "On compounds other than oxides and halides in our tests, it missed measured formation enthalpies by 0.06 eV per atom and volumes by 1.6% on average. Its competing phases and elements may have used any of our builds. Put on one zero, their energies agreed within 0.13 meV per atom in nine of ten, but about one magnetic run in fifty ended in another state."}, "notes": ["A learned potential took the relaxation's first steps, and DFT finished it. No distortion of lower symmetry was looked for, except any that an order of spins or orbitals brings, so the crystal may be unstable against one.", "The hull is built from a list of measured and predicted phases of these elements, in the same method. Most of those were relaxed by a learned potential and then loosely by DFT, which in a few left the potential's cell as it was.", "In our tests the cohesive energies of 22 transition metals missed by 0.4 eV per atom on average, and a compound carries its elements' errors in proportion.", "The states at the Fermi level are averaged over about 0.1 eV.", "A label such as P1 counts that element's sites, in the structure's order.", "Our list of phases has no other structure of this formula, so none was compared."], "values": {"formation_energy_eV_per_atom": -1.722, "energy_above_hull_meV_per_atom": 31, "cohesive_energy_eV_per_atom": 5.44, "band_gap_eV": 0.0, "states_at_fermi_level_per_eV_per_atom": 0.1, "unenhanced_sommerfeld_coefficient_mJ_per_K2_per_mol_of_atoms": 0.22, "density_g_per_cm3": 3.72, "volume_Å3_per_atom": 20.22, "magnetic_order": "none", "dimensions_of_bonding": 3, "is_polar": false, "nearest_neighbours_Å": {"Sc–P": 2.66, "Y–P": 2.73}, "neighbours": {"Y": "6 P (2 at 2.73 and 4 at 2.79 Å) [YP₆ octahedron]", "Sc": "6 P (2 at 2.66, 2 at 2.71 and 2 at 2.74 Å) [ScP₆ octahedron]", "P1": "4 Sc at 2.71 Å and 2 Y at 2.73 Å", "P2": "4 Sc (2 at 2.66 and 2 at 2.74 Å) and 2 Y at 2.79 Å"}, "shortest_distances_of_other_pairs_Å": {"Sc–Sc": 3.82, "Y–Y": 3.85, "Y–Sc": 3.85}, "lowest_mixture_of_other_formulas": [{"formula": "ScP", "space_group": "Fm-3m", "share_of_atoms": 0.667, "formation_energy_eV_per_atom": -1.693, "structure_is_from": "the Materials Project"}, {"formula": "YP", "space_group": "Fm-3m", "share_of_atoms": 0.333, "formation_energy_eV_per_atom": -1.872, "structure_is_from": "the Materials Project"}], "energy_above_that_mixture_meV_per_atom": 31}, "structure": {"cell": {"a": 3.847, "b": 5.467, "c": 11.537}, "sites": [["Y", "2a", 0, 0, 0], ["Sc", "4i", 0, 0, 0.3344], ["P", "2d", 0.5, 0, 0.5], ["P", "4j", 0.5, 0, 0.1751]], "relaxed_in": "r²SCAN", "before_relaxation": {"source": "a calculated one from the Alexandria database", "space_group": "Immm", "cell": {"a": 3.845, "b": 5.461, "c": 11.517}, "sites": [["Y", "2a", 0, 0, 0], ["Sc", "4i", 0, 0, 0.3347], ["P", "2d", 0.5, 0, 0.5], ["P", "4j", 0.5, 0, 0.1753]]}}, "notes_on_the_results": {"notes": ["Through its 6 P, Y shares edges with 2 Y and 10 Sc, and corners with 2 Y (Y–P–Y 180°) and 4 Sc. Through its 6 P, Sc shares edges with 5 Y and 7 Sc, and corners with 2 Y and 4 Sc (Sc–P–Sc 175 to 180°).", "The formation energy is relative to hcp Y (ferromagnetic in r²SCAN, unlike the real metal; the moments lower that metal by about 40 meV per Y atom), hcp Sc (ferromagnetic in r²SCAN, unlike the real metal; the moments lower that metal by about 40 meV per Sc atom) and black P (measured enthalpies usually start from red P or else from white P, which lies higher).", "No lower state came from starting with parallel spins.", "Its electrons could fill whole bands, but these overlap the next by at least 0.92 eV."]}, "run_times": {"relaxation_and_ground_state": ["The learned potential PET-MAD, first guess at the structure, which DFT may not use (6 atoms): 14 s on 4 vCPUs (Intel Xeon).", "r²SCAN single point, 5 runs (6 atoms): from 6 s (72 k-points, spin-polarised) to 13 s (960 k-points) on 4 vCPUs (Intel Xeon), summing to 39 s.", "r²SCAN relaxation (6 atoms, 320 k-points, 4 steps): 10 s on 4 vCPUs (Intel Xeon).", "r²SCAN single point with band energies (6 atoms, 360 k-points, bands at 307 k-points): 9 s on 16 vCPUs (AMD EPYC).", "Together these used 6.6 vCPU-minutes."]}}